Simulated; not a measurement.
{"formula": "LuCo3", "space_group": "R-3m", "property": "relaxed structure and ground state", "method": {"name": "revPBE", "program": "dft", "in_general": "The crystal is relaxed with density functional theory in a plane-wave PAW code, using revPBE, a GGA functional, with spin. DFT starts from a learned potential's guess (PET-MAD or PET-OMat) where that lies near the starting structure, and from the starting structure too where the guess goes far. A few collinear magnetic orders are tried wherever a moment survives, and the relaxation keeps the starting symmetry unless such an order lowers it. All this is at 0 K, for perfectly ordered crystals, without zero-point energy, spin–orbit coupling, a Hubbard U or long-range dispersion forces."}, "structure": {"cell": {"a": 4.974, "c": 24.195}, "sites": [["Lu", "3a", 0, 0, 0], ["Lu", "6c", 0, 0, 0.1401], ["Co", "3b", 0, 0, 0.5], ["Co", "6c", 0, 0, 0.3351], ["Co", "18h", 0.1646, 0.8354, 0.2512]], "relaxed_in": "revPBE", "starting_structure": "a calculated one from the Materials Project", "before_relaxation": {"space_group": "R-3m", "cell": {"a": 4.92, "c": 24.166}, "sites": [["Lu", "3a", 0, 0, 0], ["Lu", "6c", 0, 0, 0.1397], ["Co", "3b", 0, 0, 0.5], ["Co", "6c", 0, 0, 0.3346], ["Co", "18h", 0.1652, 0.8348, 0.2514]]}}, "values": {"volume_Å3_per_atom": 14.4, "density_g_per_cm3": 10.14, "formation_energy_eV_per_atom": -0.204, "band_gap_eV": 0.0, "magnetic_order": "ferromagnetic", "net_spin_moment_μB_per_formula_unit": 3.76, "largest_atomic_spin_moment_μB": 1.57}, "notes_on_the_results": {"notes": ["Relaxed LuCo₃: space group R-3m, 12 atoms in the primitive cell, 14.40 Å³ per atom, 10.14 g/cm³", "Neighbours: Lu1 has 18 Co (6 at 2.87 and 12 at 3.18 Å) and 2 Lu at 3.39 Å. Lu2 has 12 Co (6 at 2.86, 3 at 2.94 and 3 at 3.04 Å) and 4 Lu (3 at 3.15 and 1 at 3.39 Å). Co1 has 6 Co at 2.51 Å and 6 Lu at 2.94 Å [icosahedron]. Co2 has 9 Co (3 at 2.43, 3 at 2.48 and 3 at 2.87 Å) and 3 Lu at 2.87 Å. Co3 has 7 Co at 2.43 to 2.52 Å and 5 Lu (2 at 2.86, 1 at 3.04 and 2 at 3.18 Å) [icosahedron].", "Formation energy: −0.204 eV per atom, from hcp Lu (space group P6_3/mmc) and ferromagnetic hcp Co (space group P6_3/mmc).", "Magnetism: ferromagnetic, with a net moment of 3.76 μB per formula unit (μ₀M = 0.760 T). The moments within atomic spheres, whose radii are about 0.4 of each atom's shortest bond and so grow with it, are Lu1 −0.14, Lu2 −0.18, Co1 1.38, Co2 1.57, Co3 1.42 μB.", "This is the lowest state found from 13 collinear starts. On the structure relaxed from parallel spins, rougher runs with fewer k-points give the states these energies in meV per Co, by the share of pairs that are opposed: parallel, 0; none of Co3–Co3 at 2.46 Å and all of Co2–Co3 at 2.48 Å, +55; 2/3 of Co3–Co3 at 2.46 Å and 2/3 of Co2–Co3 at 2.48 Å (0.8 to 1.4 μB on Co), +73. With each relaxed and with the full k-points, the best other state lies 51 meV per Co higher. The list leaves out the state without moments, which lies at +121.", "Band gap (revPBE): none, so it is a metal. The density of states at the Fermi level, averaged over about 0.1 eV, is 1.27 per eV per atom. Its spin polarisation is 74%, in favour of the minority spin."]}, "run_times": {"this_calculation": ["revPBE single point, 5 runs (12 atoms): from 14 s (64 k-points, spin-polarised) to 77 s (500 k-points, spin-polarised) on 4 vCPUs (Intel Xeon), summing to 3.0 min.", "revPBE single point, 3 runs (24 atoms, spin-polarised): from 15 s (256 k-points) to 1.7 min (250 k-points) on 16 vCPUs, summing to 2.2 min.", "revPBE relaxation, 4 runs (spin-polarised, 6 steps): from 25 s to 65 s (both of those: 24 atoms, 128 k-points) on 16 vCPUs (Intel Xeon), summing to 3.0 min.", "revPBE single point, with its SCF unconverged, 7 runs (spin-polarised, light settings): from 3.0 min (12 atoms, 196 k-points) to 9.7 min (24 atoms, 98 k-points) on 4 vCPUs (Intel Xeon), summing to 46 min.", "revPBE single point, 8 runs (spin-polarised, light settings): from 94 s (12 atoms, 196 k-points) to 4.8 min (24 atoms, 128 k-points) on 16 vCPUs (Intel Xeon), summing to 23 min.", "revPBE single point, 3 runs (spin-polarised, light settings): from 72 s to 3.0 min (both of those: 12 atoms, 196 k-points) on 4 vCPUs (Intel Xeon), summing to 6.3 min.", "revPBE single point with band energies (12 atoms, 500 k-points, bands at 150 k-points, spin-polarised): 15 s on 16 vCPUs (Intel Xeon).", "Together these used 11 vCPU-hours."]}}